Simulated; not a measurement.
{"formula": "ZnS", "space_group": "P3m1", "property": "lattice thermal conductivity", "of": {"temperature_K": 300}, "method": {"name": "the phonons' Boltzmann equation with three-phonon, four-phonon and isotope scattering, and wave-like tunnelling between branches, on forces from r²SCAN", "program": "The DFT code, phono3py 4.13 and FourPhonon 1.3, with our own scripts for the force constants", "known_error": "In our test of r²SCAN near 300 K on 44 crystals that are bonded in three dimensions, it lay typically 13% above single crystals' measured values and 50% above polycrystals', and one in ten was off by a factor of 2."}, "notes": ["The conductivity is a mean over directions, for the perfect lattice as it is at 0 K, whether or not that survives to this temperature.", "The force constants were fitted to the forces in 50 randomly displaced supercells, with Born charges found by perturbation theory with r²SCAN.", "The strongest bonds set the cubic forces' share, which says little of a loosely held atom.", "The carriers' medians are weighted by the heat that each mode carries, and that of the free path needn't be the product of the other two. These medians follow whichever modes still carry the heat, so more scattering can raise them.", "Branches are counted from the lowest at each wavevector.", "The phonons' mesh has 243 wavevectors, and a listed mode's share of the heat is that of all its equivalent wavevectors together. The modes nearest Γ also stand for the longer waves that the mesh misses, so their shares, and those of the lowest frequencies, depend on the mesh. The four-phonon rates are sampled at random, so the lifetime and share of a mode that is scattered mostly that way can be far off.", "Tunnelling between branches is in the conductivity, and is left out of the shares of the heat and of the medians.", "Wavevectors q are in the reciprocal axes of the conventional cell.", "The remaining notes are on the crystal's structure and ground state.", "The gap in r²SCAN is typically 20 to 30% too narrow, by our tests."], "caution": "Some of these results are doubtful; see the notes after them.", "values": {"conductivity_W_per_m_K": 25, "conductivity_by_axis_W_per_m_K": null, "isotopically_pure_conductivity_W_per_m_K": 27, "conductivity_in_100_nm_grains_W_per_m_K": 8.8, "frequency_below_which_heat_is_carried_in_100_nm_grains_cm-1": {"50%": 74, "90%": 142}, "percent_of_heat_by_the_lowest_three_branches_in_100_nm_grains": 16, "lattice_thermal_diffusivity_mm2_per_s": 13, "isochoric_heat_capacity_MJ_per_m3_K": 1.91, "heat_carriers": {"median_free_path_nm": 280, "median_speed_km_per_s": 2.5, "median_lifetime_ps": 98, "percent_of_heat_capacity_that_carries_half_the_heat": 1.1}, "frequency_below_which_heat_is_carried_cm-1": {"50%": 61, "90%": 112}, "percent_of_heat_by_frequency_cm-1": {"0 to 40": 28, "40 to 60": 20, "60 to 80": 33, "80 to 100": 7, "100 to 120": 3, "120 to 140": 4, "over 140": 5}, "percent_of_heat_by_branch": {"1": 10, "2": 11, "3": 6, "4": 7, "5": 6, "6": 5, "7 to 84": 55}, "modes_that_carry_the_most_heat": [{"branch": 13, "at": "q = (1/9, 0, 0)", "equivalent_wavevectors": 6, "frequency_cm-1": 62, "speed_km_per_s": 4.6, "lifetime_ps": 90, "percent_of_heat": 4.3}, {"branch": 11, "at": "q = (1/9, 0, 1/3)", "equivalent_wavevectors": 6, "frequency_cm-1": 61, "speed_km_per_s": 3.6, "lifetime_ps": 100, "percent_of_heat": 2.6}, {"branch": 2, "at": "q = (1/9, 0, 0)", "equivalent_wavevectors": 6, "frequency_cm-1": 31, "speed_km_per_s": 2.5, "lifetime_ps": 200, "percent_of_heat": 2.6}, {"branch": 2, "at": "q = (1/9, 0, 1/3)", "equivalent_wavevectors": 6, "frequency_cm-1": 32, "speed_km_per_s": 2.5, "lifetime_ps": 200, "percent_of_heat": 2.5}, {"branch": 11, "at": "q = (0, 1/9, 1/3)", "equivalent_wavevectors": 6, "frequency_cm-1": 61, "speed_km_per_s": 3.4, "lifetime_ps": 99, "percent_of_heat": 2.4}, {"branch": 2, "at": "q = (0, 1/9, 1/3)", "equivalent_wavevectors": 6, "frequency_cm-1": 32, "speed_km_per_s": 2.5, "lifetime_ps": 190, "percent_of_heat": 2.4}, {"branch": 1, "at": "q = (1/9, 0, 1/3)", "equivalent_wavevectors": 6, "frequency_cm-1": 31, "speed_km_per_s": 2.5, "lifetime_ps": 180, "percent_of_heat": 2.2}, {"branch": 8, "at": "q = (0, 0, 1/3)", "equivalent_wavevectors": 2, "frequency_cm-1": 30, "speed_km_per_s": 5.9, "lifetime_ps": 220, "percent_of_heat": 2.2}], "heat_capacity_weighted_anharmonic_linewidth_percent_of_frequency": 1.8, "cubic_forces_at_classical_thermal_displacements_percent_of_harmonic": 21, "four_phonon_percent_of_heat_carrying_phonons_scattering": 18, "tunnelling_percent_of_conductivity": 2}, "measured": ["Measured on ZnS (phase not stated): thermal conductivity 26.5 W/(m K) (273 K).", "Measured on ZnS (cubic, F-43m): thermal conductivity 27 W/(m K) (single crystal, undoped)."], "structure": {"cell": {"a": 3.81, "c": 43.599}, "sites": [["Zn", "1a", 0, 0, 0], ["Zn", "1a", 0, 0, 0.1429], ["Zn", "1a", 0, 0, 0.2859], ["Zn", "1a", 0, 0, 0.5001], ["Zn", "1a", 0, 0, 0.7143], ["Zn", "1b", "1/3", "2/3", 0.2144], ["Zn", "1b", "1/3", "2/3", 0.4286], ["Zn", "1b", "1/3", "2/3", 0.5716], ["Zn", "1b", "1/3", "2/3", 0.7857], ["Zn", "1b", "1/3", "2/3", 0.9287], ["Zn", "1c", "2/3", "1/3", 0.0715], ["Zn", "1c", "2/3", "1/3", 0.3573], ["Zn", "1c", "2/3", "1/3", 0.643], ["Zn", "1c", "2/3", "1/3", 0.8572], ["S", "1a", 0, 0, 0.0894], ["S", "1a", 0, 0, 0.2324], ["S", "1a", 0, 0, 0.4465], ["S", "1a", 0, 0, 0.6608], ["S", "1a", 0, 0, 0.9465], ["S", "1b", "1/3", "2/3", 0.1608], ["S", "1b", "1/3", "2/3", 0.3751], ["S", "1b", "1/3", "2/3", 0.5181], ["S", "1b", "1/3", "2/3", 0.7322], ["S", "1b", "1/3", "2/3", 0.8751], ["S", "1c", "2/3", "1/3", 0.0179], ["S", "1c", "2/3", "1/3", 0.3037], ["S", "1c", "2/3", "1/3", 0.5894], ["S", "1c", "2/3", "1/3", 0.8036]], "relaxed_in": "r²SCAN", "starting_structure": "a calculated one from the Materials Project"}, "ground_state": {"method": "r²SCAN", "program": "dft", "energy_above_hull_meV_per_atom": 0, "magnetic_order": "none"}, "notes_on_the_results": {"notes": ["The values by direction aren't settled, since the mesh of phonons is too coarse for them.", "The conductivity would be 24% higher without four-phonon scattering, and 1% lower in the relaxation-time approximation.", "The grains' walls are taken to scatter every phonon. The conductivity in grains includes 0.53 W/(m K) of tunnelling, which was calculated again with the walls' scattering added to the modes' widths.", "By the fitted force constants, the lowest optical mode at Γ is 20 cm⁻¹, moving the atoms mostly perpendicular to c, with 68% of its kinetic energy on Zn and 32% on S; and the lowest mode of the waves that double the cell, at A, is 10 cm⁻¹, moving the atoms mostly perpendicular to c, with 67% of its kinetic energy on Zn and 33% on S. Under 40 cm⁻¹ the fit can be off by tens of cm⁻¹, and can hide a weak instability. A mode can be low because its atoms are heavy, so these shares needn't show which atom is held most loosely.", "In its harmonic spectrum, by frozen waves, a mode at Γ or on the zone's boundary is too soft, beside the calculation's noise, to be sure of its frequency or that it's real."]}, "run_times": {"this_property": ["Drawing of randomly displaced supercells: 3 s on 4 vCPUs (AMD EPYC).", "r²SCAN single point, 54 runs: from 17 s (84 atoms, 9 k-points) to 85 s (112 atoms, 10 k-points) on 16 vCPUs, summing to 32 min.", "r²SCAN DFPT permittivity and Born charges with their ground state (28 atoms, 49 k-points, further k-points of its own for the field's response): 74 s on 16 vCPUs (AMD EPYC).", "phono3py and FourPhonon, phonon Boltzmann transport with three-phonon scattering and randomly sampled four-phonon processes, after a fit of force constants to given forces (28 atoms, 243 three-phonon q-points): 9.6 min on 16 vCPUs (Intel Xeon).", "Together these used 11 vCPU-hours."]}}